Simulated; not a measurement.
{"formula": "ScTiSbO6", "space_group": "P-31c", "property": "dielectric response", "method": {"name": "r²SCAN perturbation theory, at 0 K", "program": "dft", "known_error": "In our tests against measurements, in r²SCAN, electronic permittivities under 5, in transition metals' compounds, were typically 10% off (4 crystals), and static ones from 20 to 40 were 16% off (20, mostly measured at room temperature)."}, "notes": ["The indices and the reflectance, at normal incidence, hold well below the gap and above the vibrations, and the polarisability is by Clausius and Mossotti's relation. A single permittivity is a mean over directions, and the single index and the reflectance follow from the mean electronic permittivity. The principal indices are listed lowest first, and the birefringence is their spread.", "Tensors have x along a and y in the plane of a and b, and a Born tensor is that of the atom at its site's listed position, with a row for each direction of the field.", "The listed frequencies are harmonic, at Γ and transverse, with each degenerate set given once. Stability away from Γ wasn't calculated.", "The values leave out spin–orbit coupling.", "The remaining notes are on the crystal's structure and ground state.", "In a wide-gap oxide of Ti, V, Nb, Ta, Mo or W, the gap in r²SCAN is typically 0 to 15% below the measured edge of absorption, by our tests."], "caution": "Some of these results are doubtful; see the notes after them.", "structure": {"cell": {"a": 5.103, "c": 9.12}, "sites": [["Sc", "2b", 0, 0, 0], ["Ti", "2c", "1/3", "2/3", 0.25], ["Sb", "2d", "2/3", "1/3", 0.25], ["O", "12i", 0.0025, 0.3497, 0.1334]], "relaxed_in": "r²SCAN", "starting_structure": "a calculated one from the Alexandria database"}, "values": {"static_permittivity": 27.6, "electronic_permittivity": 4.77, "ionic_permittivity": 22.8, "refractive_index": 2.18, "principal_refractive_indices": [2.044, 2.251, 2.251], "birefringence": 0.207, "reflectance_below_the_gap": 0.138, "electronic_polarisability_Å3_per_formula_unit": 13.7, "static_permittivity_tensor": [[27.3, 0, 0], [0, 27.3, 0], [0, 0, 28.0]], "electronic_permittivity_tensor": [[5.07, 0, 0], [0, 5.07, 0], [0, 0, 4.18]], "born_charges_e": [{"site": "Sc", "mean": 4.52, "tensor": [[4.27, 0.26, 0], [-0.26, 4.27, 0], [0, 0, 5.03]]}, {"site": "Ti", "mean": 5.48, "tensor": [[6.16, 0, 0], [0, 6.16, 0], [0, 0, 4.14]]}, {"site": "Sb", "mean": 4.77, "tensor": [[5.48, 0, 0], [0, 5.48, 0], [0, 0, 3.35]]}, {"site": "O", "mean": -2.46, "tensor": [[-2.53, -0.41, 0.13], [-0.43, -2.78, -0.96], [0.25, -1.08, -2.09]]}], "infrared_active_frequencies_cm-1": [106, 188, 226, 232, 243, 297, 305, 374, 432, 466, 467, 525, 560, 627], "permittivity_that_each_adds": [3.7, 2.63, 2.47, 0.83, 2.81, 5.76, 0.71, 0.11, 1.78, 0.71, 0.8, 0.14, 0.27, 0.07], "other_optical_frequencies_cm-1": [107, 122, 178, 284, 315, 317, 354, 367, 369, 413, 462, 483, 511, 533, 627, 638, 649, 695, 695, 733], "highest_polar_longitudinal_frequency_cm-1": 746}, "ground_state": {"method": "r²SCAN", "program": "dft", "energy_above_hull_meV_per_atom": 58, "magnetic_order": "none"}, "notes_on_the_results": {"notes": ["The k-mesh may be coarse for the vibrations. It wasn't refined further, since a small error in their forces would change the static permittivity by under 4%.", "Of the 22.8 that the ions add to the mean permittivity, 5.76 comes from the vibration at 297 cm⁻¹ (kinetic energy 69% O, 18% Sb and 11% Ti), 3.70 from that at 106 cm⁻¹ (50% Ti and 39% Sb) and 2.81 from that at 243 cm⁻¹ (73% Sc and 21% O). The polar vibrations' mean frequency, weighted by what each adds and taken over inverse squares, is 194 cm⁻¹.", "The lowest optical vibration's kinetic energy is 50% Ti and 39% Sb, and the highest one's 78% O and 13% Ti.", "The structure's symmetry forbids piezoelectricity."]}, "run_times": {"this_property": ["r²SCAN DFPT Γ-point phonons, permittivity and Born charges with their ground state (18 atoms, 48 k-points, further k-points of its own for the field's response): 26 s on 16 vCPUs (AMD EPYC)."]}}